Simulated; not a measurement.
{"formula": "NaNdTiO4", "space_group": "P4/nmm", "property": "elastic stiffness", "method": {"name": "r²SCAN, from the stresses under strains of about 1% with the atoms relaxed, at 0 K", "program": "our DFT code", "known_error": "In our tests of r²SCAN on semiconductors and insulators without moments, the bulk modulus was typically 6% from the measured one (167 crystals), and the shear modulus 4%, mostly too high (57)."}, "notes": ["The constants are the independent ones, in Voigt's notation, with x along a and y in the plane of a and b.", "The first three moduli are a polycrystal's, as Hill's means of Reuss's and Voigt's bounds, and they give the sound speeds and the Debye temperature. The hydrostatic bulk modulus is a single crystal's, in the limit of zero pressure. The minimum conductivity is Cahill's estimate of what vibrations alone would carry in the same solid fully disordered, at high temperature, and isn't the crystal's.", "An elastically stable crystal can still have unstable vibrations.", "With 4f held in the core, any softening from those electrons' order or their response to a strain is left out. In our tests on 19 such crystals of trivalent lanthanides, eight of them elements, the bulk modulus was typically 4% from the measured one.", "The remaining notes are on the crystal's structure and ground state.", "Nd is calculated as trivalent, with its 4f electrons held in the core, so their moment and levels are left out. Its PAW file is pslibrary's, regenerated with an added f projector that was set by agreement with VASP.", "The gap in r²SCAN is usually too narrow, but the 4f levels that are left out, above all Pr's and Tb's, can really lie inside a wide gap, and make the real one narrower still."], "structure": {"origin_choice": 2, "cell": {"a": 3.722, "c": 13.024}, "sites": [["Na", "2c", 0.25, 0.25, 0.0825], ["Nd", "2c", 0.25, 0.25, 0.3912], ["Ti", "2c", 0.25, 0.25, 0.773], ["O", "2c", 0.25, 0.25, 0.5704], ["O", "2c", 0.25, 0.25, 0.9071], ["O", "4f", 0.75, 0.25, 0.2645]], "relaxed_in": "r²SCAN", "starting_structure": "a calculated one from the Materials Project"}, "values": {"bulk_modulus_GPa": 126, "shear_modulus_GPa": 57.4, "young_modulus_GPa": 150, "poisson_ratio": 0.3, "elastically_stable": true, "elastic_constants_GPa": {"C11": 225, "C12": 61.1, "C13": 99.9, "C33": 161, "C44": 53.2, "C66": 77.7}, "density_g_per_cm3": 5.14, "hydrostatic_bulk_modulus_GPa": 125, "bulk_modulus_bounds_GPa": [125, 126], "shear_modulus_bounds_GPa": [54.7, 60.2], "universal_anisotropy_index": 0.51, "bulk_over_shear_modulus": 2.19, "young_moduli_along_x_y_z_GPa": [163, 163, 91.5], "linear_compressibilities_along_x_y_z_per_TPa": [2.34, 2.34, 3.3], "longitudinal_sound_speed_km_per_s": 6.27, "transverse_sound_speed_km_per_s": 3.34, "mean_sound_speed_km_per_s": 3.74, "debye_temperature_K": 474, "minimum_lattice_thermal_conductivity_W_per_m_K": 1.3}, "ground_state": {"method": "r²SCAN", "program": "our DFT code", "energy_above_hull_meV_per_atom": 0, "magnetic_order_without_4f_moments": "none"}, "run_times": {"this_property": ["Our DFT code, r²SCAN relaxation in a fixed cell for the elastic constants, 4 runs (14 atoms, 128 k-points, 6 steps): 16 to 22 s each on 16 vCPUs (AMD EPYC), summing to 76 s.", "Our DFT code, r²SCAN relaxation in a fixed cell for the elastic constants (14 atoms, 128 k-points, 2 steps): 18 s on 4 vCPUs (AMD EPYC).", "Together these used 21 vCPU-minutes."]}}